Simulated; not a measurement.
{"material": "amorphous Sb₂₃Sn₉Te₆₈", "nominal_atomic_percent": {"Sb": 23.0, "Sn": 9.0, "Te": 68.0}, "how_its_cells_were_made": "A learned potential (a NEP) cooled 6 melts of about 101 atoms (starting temperature 1200 K) at 0.7 to 6.3 K/ps, under 0.3 GPa, and another, PET-MAD, annealed them. VASP, in r²SCAN+rVV10 without spin, then relaxed each glass's atoms and volume at 0 K. The melts were cooled under a load, which was chosen to bring six trial glasses near their measured densities. So fast a quench leaves more disorder than a real glass has, and the composition may really crystallise or unmix.", "remarks": ["Some of these results are doubtful; see the notes after them."], "cell": "Number 3 of 5. One cell's values scatter about the glass's.", "atoms_in_the_cell": {"Sb": 22, "Sn": 9, "Te": 66}, "structure": {"method": "A learned potential's quench, last relaxed in r²SCAN+rVV10 by our DFT code.", "cubic_cell_side_angstrom": 15.053, "positions_angstrom": {"Sb": [[6.61, 8.39, 4.93], [7.88, 9.77, 11.55], [8.62, 13.93, 1.49], [14.42, 9.34, 15.03], [10.91, 2.23, 1.04], [0.49, 7.26, 7.71], [12.44, 12.53, 5.41], [8.43, 5.65, 12.86], [13.47, 0.2, 5.02], [3.89, 5.13, 14.12], [8.85, 2.19, 5.12], [14.75, 4.81, 0.36], [6.18, 9.02, 0.14], [1.13, 4.08, 4.61], [3.96, 9.07, 7.81], [14.66, 0.56, 0.58], [3.5, 0.73, 9.82], [12.5, 7.13, 2.95], [13.26, 1.92, 10.09], [6.04, 12.83, 9.32], [2.61, 13.51, 2.4], [4.45, 12.4, 13.17]], "Sn": [[10.34, 10.24, 0.02], [10.53, 6.21, 6.59], [10.76, 14.23, 8.36], [12.59, 13.04, 12.38], [0.34, 9.28, 11.11], [0.95, 4.86, 11.23], [12.29, 9.26, 8.52], [8.95, 2.98, 9.08], [5.15, 5.49, 10.09]], "Te": [[6.41, 14.26, 3.25], [13.0, 12.46, 8.18], [8.99, 11.98, 9.99], [7.57, 0.63, 7.97], [6.4, 6.12, 3.26], [9.81, 7.59, 9.25], [13.91, 6.89, 10.09], [0.23, 6.68, 2.52], [1.6, 6.72, 13.59], [2.84, 7.85, 5.42], [10.51, 0.25, 3.1], [0.65, 14.98, 6.68], [3.32, 5.17, 6.15], [12.1, 0.03, 14.56], [9.55, 4.2, 3.12], [11.9, 4.37, 4.58], [5.27, 10.4, 10.65], [3.49, 14.49, 14.94], [9.7, 13.06, 5.93], [9.08, 13.85, 12.55], [2.34, 3.05, 0.48], [5.0, 1.42, 7.39], [13.87, 2.69, 2.33], [2.83, 10.68, 2.22], [7.39, 4.26, 0.1], [2.27, 1.46, 4.97], [14.19, 4.44, 7.05], [13.15, 7.86, 5.94], [1.97, 12.38, 11.58], [14.61, 2.75, 12.77], [0.48, 10.13, 8.32], [14.56, 14.39, 10.28], [8.86, 7.82, 0.52], [5.54, 15.02, 11.54], [11.93, 5.86, 0.31], [12.33, 8.17, 13.38], [1.19, 0.14, 12.44], [14.77, 11.95, 14.07], [6.38, 1.91, 3.75], [6.27, 10.85, 2.46], [6.17, 11.59, 6.57], [3.29, 10.02, 14.37], [11.22, 4.63, 10.06], [3.02, 13.01, 8.95], [7.99, 4.5, 6.76], [4.01, 13.08, 5.75], [10.77, 3.61, 12.57], [7.63, 11.52, 13.81], [2.08, 11.23, 5.08], [7.21, 3.55, 11.25], [12.29, 10.3, 11.33], [9.35, 10.07, 7.79], [3.52, 3.53, 11.64], [9.08, 11.32, 2.66], [14.74, 13.62, 2.59], [10.42, 0.74, 10.84], [2.72, 7.44, 9.88], [4.44, 7.2, 1.63], [5.88, 7.2, 12.44], [11.95, 1.55, 7.31], [3.46, 3.89, 2.88], [0.68, 2.99, 8.85], [8.4, 1.71, 14.65], [6.19, 7.36, 7.59], [12.67, 9.96, 2.13], [9.46, 8.23, 4.85]]}}, "density": {"method": "The volume that VASP's r²SCAN+rVV10 gave after the learned potential's quench.", "known_error": "It was about 4% under the measured density in 32 chalcogenide glasses and films.", "g_per_cm3": 5.92}, "thermal_conductivity": {"method": "Calculated by the harmonic theory of Allen and Feldman, in r²SCAN+rVV10 without spin, by our plane-wave PAW DFT code. That relaxed the cell's atoms again at its volume, to 0.003 eV/Å, and found its force constants by perturbation theory, at 300 eV and Γ. They were interpolated to 4×4×4 wavevectors. The long-ranged forces of the Born charges are left out in this cell, where the filled and empty levels at that k-point, which may be a defect's, lie within 0.5 eV, and the levels there are smeared by 0.05 eV. A mode's diffusivity sums its couplings to the others by the heat flux, and we gave that sum's delta function a Gaussian's standard deviation of 0.27 meV, which is four spacings of the lower half of the modes. The modes have Bose–Einstein statistics, and the structure is frozen at every temperature. Anharmonicity, the long free paths of sound waves, any electrons' heat and a film's interfaces are left out.", "known_error": "It usually reads low, and it failed its check on changes. For about 35 chalcogenide glasses and films at room temperature, it gave a median of about 0.75 of the measured value, and 0.6 to 1.15 for eight in ten. Most bulk selenides read about 0.7, as did Ge₂Sb₂Te₅, the best-measured film, while one laboratory's films and two Te-rich glasses mostly read high. It followed the changes among bulk Ge–Ga–Se glasses, but among like tellurides it did worse than assuming none. Other temperatures are unchecked, and many such glasses soften or crystallise below 600 K.", "cautions": ["Some of these results are doubtful; see the notes after them."], "at_300_k_w_per_m_k": 0.172, "along_x_y_and_z_at_300_k_w_per_m_k": [0.159, 0.166, 0.19], "by_temperature_w_per_m_k": {"100 K": 0.161, "150 K": 0.168, "200 K": 0.17, "250 K": 0.171, "300 K": 0.172, "400 K": 0.172, "500 K": 0.173, "600 K": 0.173}, "notes_on_the_results": {"cautions": ["In this cell, some interpolated modes away from Γ are imaginary, and are left out."]}}, "notes_on_the_results": {"remarks": ["3 of the 6 melts showed Bragg peaks at first, and ended amorphous only when cooled again, faster.", "1 of the 6 melts ended with crystallites or stacked layers, and is left out."]}, "run_times": ["r²SCAN+rVV10 relaxation, perturbation theory and Allen–Feldman sums in our DFT code (97 atoms): 2,839 s on 16 vCPUs (AMD EPYC)."]}